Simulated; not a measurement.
{"title": "HBr breaking the Ge–Ge back bond of (*Ge)₂(*GeH)Ge(OH), on Ge(100)-(2×1), with one OH and one H on each dimer, and every OH on the same side of the row, at site 2", "sort": "cleavage of a back bond", "process": "chemical etching, by neutral molecules or atoms in a vacuum, with no ions, light or solvent", "equation": "(*Ge)₂(*GeH)Ge(OH) + HBr(g) → (*Ge)(*GeH)GeBr(OH) + *GeH", "notation": "A star marks an atom that is bound to the rest of the solid, a dot a dangling bond, and (g) one molecule or atom in the gas.", "surface": "Ge(100)-(2×1), with one OH and one H on each dimer, and every OH on the same side of the row.", "molecules": ["HBr, hydrogen bromide"], "series": [{"series": "A molecule breaks one of a surface atom's bonds (the proton's relay: none; the surface: Ge(100)-(2×1), with one OH and one H on each dimer, and every OH on the same side of the row; the site: 2; the bond: to *Ge (a back bond); the atom's end groups: (OH); the atom's bonds to the solid: 3)", "what_changes": "the etchant", "here": "HBr"}, {"series": "A molecule breaks one of a surface atom's bonds (the etchant: HBr; the proton's relay: none; the surface: Ge(100)-(2×1), with one OH and one H on each dimer, and every OH on the same side of the row; the site: 2; the atom's end groups: (OH); the atom's bonds to the solid: 3; the kind of bond: one to the solid)", "what_changes": "the bond", "here": "to *Ge (a back bond)"}, {"series": "A molecule breaks one of a surface atom's bonds (the etchant: HBr; the proton's relay: none; the atom's end groups: (OH); the atom's bonds to the solid: 3; the kind of bond: one to the solid)", "what_changes": "the surface and its site, and where an atom has unlike bonds the one that breaks", "here": "Ge(100)-(2×1), with one OH and one H on each dimer, and every OH on the same side of the row; site 2; (*Ge)₂(*GeH)Ge(OH); bond to *Ge (a back bond)"}], "method": {"slab": "The slab was cut from the bulk crystal, with 7 atomic layers and an H-capped back. The lowest 2 layers and their H are held. The best arrangements from annealing with the learned potential PET-MAD-S were at most 0.01 eV lower in DFT. For this record DFT relaxed all but the 32 held atoms of the slab's 84 (Ge₅₆H₂₄O₄), in a periodic cell of 11.31 by 11.31 Å at 90° (1.28 nm²) that is 25 Å high. The cell's sides and the held atoms' places were set beforehand, with our DFT code, another plane-wave PAW code.", "dft": "Plane-wave PAW DFT in VASP 6.6.1, with a cutoff of 500 eV, a 2×2 mesh of k-points shifted from Γ by 0.5 and 0.5 of a step, Gaussian smearing of 0.01 eV and a dipole correction. Each gas is one molecule in a box, at the same cutoff. The PAW datasets are VASP's Br_GW, Ge_GW, Ge_d, H_GW and O_GW_new, whose projectors are applied in real space on slabs. Of an element's two, the one with the d shell as valence is for its atoms in the bonds that the search named, those that leave, those bound to N, O or F before the step, and a gas's. Structures were converged on r²SCAN+rVV10's own forces, to 0.03 eV/Å unless a doubt says otherwise, by our optimiser, in which a learned potential only chooses the next point. Each energy is then a single point from a fresh start, with its total moment held at a whole number. Where a closed shell on a slab had orbitals that polarise easily, or a narrow gap, a start with opposed moments was tried too, and a triplet if that won, if the gap was narrow or, in r²SCAN+rVV10, if one atom had filled and empty levels close together. A molecule with a small gap was tried at other total moments. Other methods began from r²SCAN+rVV10's moments, and on a slab kept an open shell's total. The lowest state is given, and that search can miss a lower one. The values in HSE06-D3(BJ), rev-vdW-DF2 and RPBE are such single points on r²SCAN+rVV10's structures, and not those methods' own minima or saddles. RPBE has no dispersion term, so can put a state that dispersion binds, as it does a large adsorbed molecule, far too high. Short launches in RPBE start each run, seed its spins, and print the charges of r²SCAN+rVV10's orbitals, which they then hold still. Their energies and forces, of which VASP can warn, aren't used. HSE06's exact exchange is on VASP's coarser grid (PRECFOCK = Fast), which by an estimate puts about 1% of such cases off by 0.02 to 0.05 eV, or over 10% of a small value.", "search": "Paths were searched with the potential PET-MAD (PET-MAD-S 1.6, learned from r²SCAN without spin), with D3(BJ) added. From 2 choices of reacting atoms it relaxed 240 poses with the bonds half made, tried to climb from 2 of them to saddles, and drove the bonds from 78 other starts, and found 0 paths. A path, or another reaction altogether, may exist. Beside those counts, a second search from 22 new starts, with another learned potential, offered DFT no further path.", "zero_point_terms": "They are harmonic, from the vibrations of 12 atoms at and around the reacting bonds, with all the others held. DFT's are from central differences of 0.03 Å, which soften the turning of an X–H, so that a free H₂'s or HF's reads up to about 200i cm⁻¹. "}, "known_errors": ["Where 17 saddles from the same search were set against experiments, mostly for small molecules on silicon and metals, r²SCAN+rVV10's energy from the gas was off by 0.38 eV on average (70% of their mean size), and too low in 16. Against seven measured activation energies of eliminations from silanes, halodisilanes and germanes in the gas, r²SCAN+rVV10 with zero-point terms was off by 0.18 eV on average (8%), and missed our mark on the changes between like reactions (0.28 eV off, or about 100% of their mean size). On those molecules ωB97M-V (7%) and CCSD(T) (5%) met our marks. The highest step of one atom's removal didn't predict the measured activation energies of eight whole etches of Si and SiO₂, and missed our mark. Three of those, all by halogens or their atoms, had a stage for which no path to a stable product was found, and the other five were off by 0.8 eV on average (about 80%). These checks, and any counts of repeated searches, are from calculations in our DFT code, another code. The quickest 26 of 28 steps that were searched afresh in both codes had the same sort of outcome, though in one a search found only a part of the path. Their r²SCAN+rVV10 barriers and other energies differed by a mean 0.018 eV (under 2%), and by at most 0.05 eV but for two reaction energies (0.13 and 0.28 eV), whose searches probably found different products. The other 2 weren't compared.", "In a random 44 steps with a whole barrier, a harder search from another seed moved that by a mean 0.04 eV (3%), and lowered no highest saddle by over 0.05 eV, but in two it found only a barrier 0.3 or 0.5 eV (5 or 48%) higher. Of eight with a partial or stray path, it lowered one by 1.05 eV (75% of those barriers' mean). Of 11 with no barrier, it gave a saddle in one. ", "Energies are electronic ones, extrapolated to no smearing, with no zero-point, thermal or entropy terms and no spin–orbit coupling. They hold for this slab and coverage, and the slab's size wasn't varied for this case."], "reacting_bonds": {"mechanism_searched": "The reacting Ge atom gains Br, and the Ge atom from which it parts gains H.", "where_the_product's_search_began": "directly", "bonds_to_form": ["Ge49–Br85", "Ge42–H86"], "bonds_to_break": ["Br85–H86", "Ge49–Ge42"]}, "outcome": "No path for this step was found, so the barrier is unknown. The search ended thus: “The search with the potential found no path.” The product is the lowest that a separate search with the potential found, relaxed by DFT.", "values": [{"quantity": "barrier", "definition": "No path was found.", "eV": null}, {"quantity": "reaction energy", "definition": "The energy of the surface after the step less that of the reactants apart. It's negative where the step releases energy.", "eV": {"r²SCAN+rVV10": -0.45, "HSE06-D3(BJ)": -0.38, "rev-vdW-DF2": -0.4, "RPBE": 0.2}, "agreement": "The slab's 3 methods with dispersion agree on the sign, and span 0.07 eV, or 16% of r²SCAN+rVV10's value. RPBE, without dispersion, has the opposite sign to r²SCAN+rVV10.", "zero_point_term_to_add_eV": {"r²SCAN+rVV10": 0.07}}], "states": {"about": "All of these are r²SCAN+rVV10's, unless a key names another method. An atom's number is its place in the cell, and a bonded neighbour is any atom within about 1.3 times the sum of the covalent radii, which at a saddle can be a mere contact. Energies count from the surface before the step, with any arriving gas far away. Stiff vibrations are the harmonic ones above 1300 cm⁻¹, of the atoms around the reacting bonds alone. A slab's gap and edges are those of the whole thin slab at its k-points, surface states and underside included, so they aren't the material's own. Those points omit Γ, so they can overstate even the slab's gap, and serve only to compare states. Where a molecule has no bound empty level, its LUMO is a state of its box. The dipole is the whole cell's, and is positive where its positive end is on top. Bader's charges are left out where their basins were doubtful, and on a slab with covalent bonds between like atoms, where their signs can mislead. Hirshfeld's are on another scale, and are usually several times smaller. ", "in_order": [{"state": "the surface before the step", "is": "a minimum", "lengths_Å": {"Ge49–Ge42": 2.44}, "stiff_vibrations_per_cm": [2087, 3757], "bonded_neighbours_Å": {"Ge42": "Ge49 2.44, Ge50 2.45, Ge37 2.45, Ge34 2.47", "Ge49": "O73 1.80, Ge42 2.44, Ge41 2.45, Ge52 2.52"}, "hirshfeld_charges_e": {"Ge42": -0.01, "Ge49": 0.17}, "gap_eV": {"r²SCAN+rVV10": 1.4, "HSE06-D3(BJ)": 1.77}, "band_edges_from_the_vacuum_eV": {"r²SCAN+rVV10": {"highest_filled": -5.08, "lowest_empty": -3.68}, "HSE06-D3(BJ)": {"highest_filled": -5.32, "lowest_empty": -3.55}}, "dipole_e_Å": -0.15}, {"state": "the arriving gas", "is": "a molecule of HBr", "lengths_Å": {"Br85–H86": 1.42}, "stiff_vibrations_per_cm": [2650], "bonded_neighbours_Å": {"Br85": "H86 1.42", "H86": "Br85 1.42"}, "hirshfeld_charges_e": {"Br85": -0.09, "H86": 0.09}, "homo_lumo_gap_eV": {"r²SCAN+rVV10": 6.77, "HSE06-D3(BJ)": 7.31}}, {"state": "the surface after the step", "is": "a minimum", "energy_eV": -0.45, "lengths_Å": {"Ge49–Br85": 2.38, "Ge42–H86": 1.53, "Br85–H86": 2.84, "Ge49–Ge42": 3.74}, "stiff_vibrations_per_cm": [2079, 2098, 3560], "bonded_neighbours_Å": {"Ge42": "H86 1.53, Ge37 2.43, Ge34 2.43, Ge50 2.45", "Ge49": "O73 1.79, Br85 2.38, Ge52 2.49, Ge41 2.53", "Br85": "Ge49 2.38", "H86": "Ge42 1.53"}, "hirshfeld_charges_e": {"Ge42": 0.03, "Ge49": 0.25, "Br85": -0.11, "H86": -0.09}, "gap_eV": {"r²SCAN+rVV10": 1.42, "HSE06-D3(BJ)": 1.79}, "band_edges_from_the_vacuum_eV": {"r²SCAN+rVV10": {"highest_filled": -5.41, "lowest_empty": -3.99}, "HSE06-D3(BJ)": {"highest_filled": -5.64, "lowest_empty": -3.84}}, "dipole_e_Å": -0.37}]}, "structures": {"about": "Positions in Å of the reacting groups and the atoms that hold them, with the vacuum along +z. The minima and saddles are r²SCAN+rVV10's. The slab is periodic in its plane, so two bonded atoms may be printed a cell apart.", "the surface before the step": "Ge34 5.65 8.49 12.72; Ge37 8.49 5.66 12.47; Ge41 4.32 4.17 13.99; Ge42 7.14 7.00 14.02; Ge49 6.19 5.12 15.26; Ge50 9.03 7.95 15.26; Ge52 7.97 3.34 15.30; O73 5.78 5.69 16.92", "the surface after the step": "Ge34 5.66 8.55 12.63; Ge37 8.48 5.64 12.46; Ge41 4.32 4.13 14.17; Ge42 7.16 7.10 13.88; Ge49 6.02 4.27 16.03; Ge50 8.99 7.95 15.26; Ge52 8.14 3.14 15.38; O73 5.53 2.98 17.17; Br85 6.06 6.17 17.46; H86 6.19 6.17 14.62"}, "run_times": ["search for the step's paths with the learned potential PET-MAD and D3(BJ), 2 runs (86 atoms): 6,615 to 10,045 s each on 16 vCPUs (AMD EPYC).", "starts for a second search with the learned potential PET-MAD and D3(BJ), 2 runs (86 atoms): 256 to 377 s each on 8 vCPUs (AMD EPYC).", "searches for saddles and their ends with a learned potential, and not DFT, 2 runs (86 atoms): 44 to 112 s each on one shared H100.", "search for the lowest product with the learned potential PET-MAD and D3(BJ) (86 atoms): 152 s on 16 vCPUs (Intel Xeon).", "r²SCAN+rVV10 relaxation in VASP, with the learned potential PET-MAD choosing the steps, 2 runs (84 to 86 atoms): 375 to 553 s each on 32 vCPUs (AMD EPYC, Intel Xeon).", "r²SCAN+rVV10 single point in VASP, after a rough start in RPBE, 2 runs (84 to 86 atoms): 363 to 374 s each on 32 vCPUs (AMD EPYC, Intel Xeon).", "r²SCAN+rVV10 relaxation of a molecule in VASP, with the learned potential PET-MAD choosing the steps (2 atoms): 61 s on 8 vCPUs (AMD EPYC).", "r²SCAN+rVV10 single point of a molecule in VASP, after a rough start in RPBE (2 atoms): 95 s on 8 vCPUs (AMD EPYC).", "rev-vdW-DF2 single point of a molecule in VASP, after a rough start in RPBE (2 atoms): 32 s on 8 vCPUs (AMD EPYC).", "RPBE single point of a molecule in VASP, after a rough start in RPBE (2 atoms): 15 s on 8 vCPUs (AMD EPYC).", "HSE06-D3(BJ) single point of a molecule in VASP, after a rough start in RPBE (2 atoms): 23 s on 8 vCPUs (AMD EPYC).", "rev-vdW-DF2 single point in VASP, after a rough start in RPBE, 2 runs (84 to 86 atoms): 250 to 337 s each on 16 vCPUs (Intel Xeon).", "RPBE single point in VASP, after a rough start in RPBE, 2 runs (84 to 86 atoms): 181 to 272 s each on 16 vCPUs (Intel Xeon).", "HSE06-D3(BJ) single point in VASP, after a rough start in RPBE, 2 runs (84 to 86 atoms): 889 to 1,100 s each on 32 vCPUs (AMD EPYC, Intel Xeon).", "r²SCAN+rVV10 force constants by finite differences in VASP, 2 runs (84 to 86 atoms): 9,652 to 11,389 s each on 32 vCPUs (AMD EPYC, Intel Xeon).", "r²SCAN+rVV10 force constants by finite differences in VASP (2 atoms): 238 s on 8 vCPUs (AMD EPYC)."]}